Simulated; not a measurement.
{"formula": "C5H9ClN6O2", "space_group": "P2_1", "property": "relaxed structure and formation energy", "method": {"name": "r²SCAN+rVV10", "program": "dft", "known_error": "On molecular and organic crystals with hydrogen in our tests, none with a Hubbard U, it put 14 formation energies 0.1 eV per atom below their measured enthalpies, and made volumes 5% too small, on average. Its competing phases and elements may have used any of our builds. Put on one zero, their energies agreed within 0.13 meV per atom in nine of ten, but about one magnetic run in fifty ended in another state."}, "notes": ["The hull is built from a list of measured and predicted phases of these elements, in the same method. Most of those were relaxed by a learned potential and then loosely by DFT, which in a few left the potential's cell as it was.", "The formation energy leaves out zero-point energy, which matters with so much hydrogen, and in our tests those of compounds rich in N–H bonds lay 0.06 to 0.19 eV per atom below their measured enthalpies.", "The cohesive energy is relative to free atoms, and not to free molecules.", "An organic compound can lie far above the hull and still keep, since its bonds change only over high barriers.", "The groups are judged by their atoms' distances, and leave out bonds to metals.", "A label such as C1 counts that element's sites, in the structure's order.", "The formation energy is relative to graphite, H₂ molecules, O₂ molecules, N₂ molecules and Cl₂ molecules.", "Our list of phases has no other structure of this formula, so none was compared.", "In a crystal of molecules, the gap in r²SCAN+rVV10 was typically 35 to 45% narrower than by G₀W₀ in our tests."], "values": {"formation_energy_eV_per_atom": -0.146, "energy_above_hull_meV_per_atom": 369, "cohesive_energy_eV_per_atom": 4.29, "band_gap_eV": 2.91, "gap_is_direct": false, "least_direct_gap_eV": 2.97, "density_g_per_cm3": 1.59, "volume_Å3_per_atom": 9.99, "magnetic_order": "none", "covalent_groups_of_non_metals_per_formula_unit": {"C5H9N6O2": 1}, "dimensions_of_bonding": 0, "is_polar": true, "nearest_neighbours_Å": {"H–N": 1.01, "C–H": 1.09, "O–N": 1.22, "C–N": 1.28, "H–Cl": 2.05}, "neighbours": {"C1": "3 H at 1.09 Å and 1 C at 1.47 Å", "C2": "1 H at 1.09 Å, 1 N at 1.28 Å and 1 C at 1.44 Å (N–C–C 119°)", "C3 and C4": "1 N at 1.32 Å and 2 C at 1.42 to 1.47 Å", "C5": "3 N (1 at 1.32, 1 at 1.33 and 1 at 1.35 Å)", "H1, H2, H3 and H4": "1 C at 1.09 Å", "H5 and H8": "1 N at 1.02 to 1.04 Å, facing 1 Cl at 2.05 to 2.23 Å (N–H···Cl 152 to 163°)", "H6 and H9": "1 N at 1.01 to 1.02 Å, facing 1 Cl at 2.43 to 2.47 Å (N–H···Cl 136 to 143°)", "H7": "1 N at 1.01 Å, facing 1 O at 2.28 Å (N–H···O 122°)", "O1": "1 N at 1.22 Å", "O2": "2 N at 1.35 and 1.48 Å (108° apart)", "N1": "1 C at 1.28 Å and 1 N at 1.34 Å (C–N–N 116°)", "N2": "1 H at 1.04 Å, 1 N at 1.34 Å and 1 C at 1.35 Å (N–N–C 119°)", "N3": "2 O at 1.22 and 1.48 Å and 1 C at 1.32 Å", "N4 and N6": "2 H at 1.01 to 1.02 Å (121° apart) and 1 C at 1.32 to 1.33 Å", "N5": "1 C at 1.32 Å and 1 O at 1.35 Å (C–N–O 108°)", "Cl": "1 H at 2.05 Å"}, "lowest_mixture_of_other_formulas": [{"formula": "NH4CH2O2N", "space_group": "Ibam", "share_of_atoms": 0.299, "formation_energy_eV_per_atom": -0.731, "structure_is_from": "the Materials Project"}, {"formula": "NH4Cl", "space_group": "P-43m", "share_of_atoms": 0.261, "formation_energy_eV_per_atom": -0.706, "structure_is_from": "the Materials Project"}, {"formula": "C", "share_of_atoms": 0.179}, {"formula": "N2", "space_group": "P4_2/mnm", "share_of_atoms": 0.152, "formation_energy_eV_per_atom": -0.047, "structure_is_from": "the Materials Project"}, {"formula": "NH4HCO3", "space_group": "Pccn", "share_of_atoms": 0.109, "formation_energy_eV_per_atom": -0.965, "structure_is_from": "the Materials Project"}], "energy_above_that_mixture_meV_per_atom": 369}, "measured": ["The calculation began from the structure of COD 7218627 (doi:10.1039/C4RA11732H).", "Measured: volume 10.44 Å³/atom (173 K, diffraction)."], "structure": {"cell": {"a": 5.772, "b": 11.141, "c": 7.783, "beta": 113.3}, "sites": [["C", "2a", 0.0448, 0, 0.4393], ["C", "2a", 0.105, 0.1864, 0.7864], ["C", "2a", 0.201, 0.1082, 0.5095], ["C", "2a", 0.2256, 0.1899, 0.6561], ["C", "2a", 0.3086, 0.5111, 0.0974], ["H", "2a", 0.0691, 0.9666, 0.3158], ["H", "2a", 0.0986, 0.93, 0.5464], ["H", "2a", 0.1492, 0.2584, 0.8897], ["H", "2a", 0.1534, 0.5211, 0.5962], ["H", "2a", 0.1276, 0.6718, 0.0042], ["H", "2a", 0.2144, 0.4032, 0.2668], ["H", "2a", 0.4101, 0.5966, 0.907], ["H", "2a", 0.4714, 0.3548, 0.2155], ["H", "2a", 0.4475, 0.9558, 0.0148], ["O", "2a", 0.3976, 0.1178, 0.2968], ["O", "2a", 0.4726, 0.2583, 0.5327], ["N", "2a", 0.0424, 0.5985, 0.2205], ["N", "2a", 0.1453, 0.5993, 0.0928], ["N", "2a", 0.3498, 0.1483, 0.43], ["N", "2a", 0.3436, 0.419, 0.2116], ["N", "2a", 0.3856, 0.2769, 0.6673], ["N", "2a", 0.4302, 0.5214, 0.985], ["Cl", "2a", 0.1888, 0.7932, 0.8293]], "relaxed_in": "r²SCAN+rVV10", "before_relaxation": {"source": "a measured one from the Crystallography Open Database", "space_group": "P2_1", "cell": {"a": 5.892, "b": 11.441, "c": 7.695, "beta": 112.24}, "sites": [["C", "2a", 0.0511, 0, 0.4388], ["C", "2a", 0.0793, 0.1832, 0.7844], ["C", "2a", 0.1909, 0.1087, 0.5103], ["C", "2a", 0.2043, 0.1876, 0.6551], ["C", "2a", 0.321, 0.5113, 0.0931], ["H", "2a", 0.0872, 0.9707, 0.3323], ["H", "2a", 0.0983, 0.9411, 0.5387], ["H", "2a", 0.0986, 0.2449, 0.8716], ["H", "2a", 0.1248, 0.5162, 0.6022], ["H", "2a", 0.142, 0.6563, 0.0128], ["H", "2a", 0.2535, 0.4125, 0.2695], ["H", "2a", 0.4347, 0.5845, 0.9173], ["H", "2a", 0.4435, 0.3616, 0.2005], ["H", "2a", 0.4465, 0.9662, 0.0136], ["O", "2a", 0.3952, 0.1221, 0.2994], ["O", "2a", 0.4477, 0.2578, 0.5307], ["N", "2a", 0.0573, 0.5958, 0.2195], ["N", "2a", 0.1693, 0.5983, 0.0931], ["N", "2a", 0.3382, 0.1498, 0.4329], ["N", "2a", 0.3416, 0.4181, 0.1995], ["N", "2a", 0.3539, 0.2753, 0.6663], ["N", "2a", 0.4507, 0.5219, 0.9872], ["Cl", "2a", 0.1885, 0.7956, 0.8329]]}}, "notes_on_the_results": {"notes": ["DFT reaches this structure both by itself and after a learned potential has taken the relaxation's first steps. No distortion of lower symmetry was looked for, except any that an order of spins or orbitals brings, so the crystal may be unstable against one.", "The strongest bonds, judged by their lengths, form separate C₅H₉O₂N₆ groups and single Cl atoms, and the shortest contact between those is H–Cl at 2.05 Å. Between atoms other than H it is O–N at 2.92 Å.", "The relaxed crystal is itself among the listed phases, and the Materials Project or the COD lists a sample in its space group.", "No moments survive from a start with parallel spins.", "The band gap is indirect, from Γ to the zone-boundary point k = (0, 0, 0.5). The least direct gap lies at a point near k = (0.01, 0, −0.25). Here k is in the reciprocal axes of the conventional cell."]}, "run_times": {"relaxation_and_ground_state": ["The learned potential PET-MAD, first guess at the structure, which DFT may not use (46 atoms): 20 s on 4 vCPUs (Intel Xeon).", "r²SCAN+rVV10 single point, 2 runs (46 atoms, spin-polarised): 14 s (24 k-points) and 18 s (20 k-points) on 16 vCPUs (AMD EPYC).", "r²SCAN+rVV10 relaxation, 4 runs (46 atoms): from 13 s (12 k-points, 5 steps) to 52 s (20 k-points, 19 steps) on 16 vCPUs (AMD EPYC), summing to 2.0 min.", "r²SCAN+rVV10 single point with band energies, 3 runs (46 atoms, 24 k-points): from 11 s (bands at 11 k-points) to 24 s (bands at 73 k-points) on 16 vCPUs (AMD EPYC), summing to 52 s.", "Together these used 55 vCPU-minutes."]}}